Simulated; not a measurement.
{"material": "ZrO2 with Ca on 3.12% of the cation sites and compensating vacancies on 1.56% of the O sites, stress-free", "series": ["Fluorite oxides with 1 Ca on cation sites and 1 anion vacancy, in a cell of 32 formula units, stress-free: the host changes", "ZrO2 with 1 X on cation sites and 1 anion vacancy, in a cell of 32 formula units, stress-free: the element X changes", "ZrO2 with n Ca on cation sites and n anion vacancies, in a cell of 32 formula units, stress-free: the number n changes"], "method": "Plane-wave PAW DFT in our DFT code, with static nuclei, in a neutral periodic cell of 32 formula units, Zr31CaO63. Structures were searched with the learned potential PET-MAD, which also proposed the steps, and relaxed on r²SCAN+rVV10's forces at the k-point (¼, ¼, ¼). Values in r²SCAN, PBEsol and LDA are each relaxed again in that functional, on its own lattice, and HSE06's are single points on the r²SCAN+rVV10 structures. Energies, gaps and charges are taken on four k-points that include Γ, after a search for lower electronic states, which also tries spin in the main method, and in the others if the gap is narrow. A gap is between the last filled and the first empty level there, a defect's included. The smooth cutoff is centred at 570 eV, or 510 eV in HSE06. The cell's edges are free and its angles held, but for the monoclinic phase's own. The polar phase's long axis is a, its polar and spacer layers alternate along b, and its polar axis is c. Space groups are those of the pure oxides. Each phase was tested for a plateau by relaxing its atoms further, towards 0.001 eV/Å, and then its cell if they moved, and any fall of over 0.5 meV per formula unit was kept. The cations are in one fixed quasi-random arrangement. Coordinations are Hoppe's effective ones, with their weighted bond lengths. PET-MAD tried each compensating vacancy or guest anion on each site in turn, separately in each stress-free phase. The search for the tetragonal phase leans against forms in which Hf and Zr lose their eighth bond, and of two searches for a sevenfold phase, one that keeps it whole is preferred to one that half collapses. Two cells' levels are lined up by the mean electrostatic potential at their O atoms. There is no vibrational, surface or interface energy.", "known_errors": ["The checks against measurements give mean differences, for r²SCAN+rVV10 unless another method is named. Our marks were set beforehand. A value's is in brackets, and changes between compositions or stresses have to be within 50% of their size, with 80% going the right way.", "The polar phase's lattice constants, against measured ones of HfO2 with Ce, Y or Zr and of ZrO2: 0.6% off on 16 values (mark 1%). This met our marks.", "The HSE06 gap, against a film of Hf0.5Zr0.5O2: 6% too high on 1 value (mark 10%). This met our marks.", "The tetragonal phase's energy over the monoclinic's at 0 K, against the heats of that change in hot HfO2 and ZrO2: 28% too high on 2 values (mark 30%); the change is 98% off. This missed our marks.", "Whether the dopants with which one lab found a high remanent polarisation (Y, La, Sr, Ba, Nd, Sm and Er) favour polar over monoclinic HfO2, at 6.25%, more than those with a low one (Al, Ga, In, Mg, Co and Ni): 42 of 42 pairs go the right way. This met our marks. The order within either group wasn't tested.", "Which way HfO2's phases move with more Y, Sr, Ba, Mg or Ce, against experiment: 5 of 6 go the right way. This met our marks. The wrong one is Mg's.", "Other dopants weren't checked, nor the effects of vacancies or strain.", "VASP's r²SCAN+rVV10 differs by 6% on 23 energies (of 36 meV per formula unit on average).", "In undoped crystals, on 33 energies (of 47 meV per formula unit on average), the differences from the RPA are 6% for r²SCAN+rVV10, 33% for r²SCAN, 13% for PBEsol, 35% for LDA and 50% for HSE06.", "A doped cell's stress-free phases are searched twice, the second time harder. So a lower form may remain.", "Another quasi-random arrangement of the dopants changed 84 energies between phases by 24% on average, and 28 meV per formula unit at most."], "energy_over_the_polar_phase_meV_per_formula_unit": {"monoclinic (P2₁/c)": {"r²SCAN+rVV10": -28.9, "r²SCAN": -44.8, "PBEsol": -46.7, "LDA": -33.6, "HSE06": -57.9, "methods_agree_on_the_sign": "yes"}, "antipolar orthorhombic (Pbca)": {"r²SCAN+rVV10": -11.9, "r²SCAN": -8.6, "PBEsol": -9.4, "LDA": -11.0, "HSE06": -6.3, "methods_agree_on_the_sign": "yes"}, "tetragonal (P4₂/nmc)": {"r²SCAN+rVV10": 13.6, "r²SCAN": 18.8, "PBEsol": 13.6, "LDA": -4.3, "HSE06": 19.9, "methods_agree_on_the_sign": "no"}}, "lowest_of_these": {"r²SCAN+rVV10": "monoclinic", "r²SCAN": "monoclinic", "PBEsol": "monoclinic", "LDA": "monoclinic", "HSE06": "monoclinic"}, "changes": {"from": "ZrO2, stress-free", "the monoclinic (P2₁/c) phase's energy over the polar phase's, in meV per formula unit": {"r²SCAN+rVV10": 5.3, "r²SCAN": 5.6, "PBEsol": 6.0, "LDA": 5.9, "HSE06": 4.8, "methods_agree_on_the_sign": "yes"}, "the antipolar orthorhombic (Pbca) phase's energy over the polar phase's, in meV per formula unit": {"r²SCAN+rVV10": 1.9, "r²SCAN": 1.4, "PBEsol": 1.8, "LDA": 2.2, "HSE06": 1.1, "methods_agree_on_the_sign": "too close to tell"}, "the tetragonal (P4₂/nmc) phase's energy over the polar phase's, in meV per formula unit": {"r²SCAN+rVV10": -13.2, "r²SCAN": -11.6, "PBEsol": -12.4, "LDA": -14.4, "HSE06": -11.8, "methods_agree_on_the_sign": "yes"}, "the polar phase's gap, in eV": {"r²SCAN+rVV10": -0.51, "r²SCAN": -0.45, "PBEsol": -0.38, "LDA": -0.44, "HSE06": -0.5, "methods_agree_on_the_sign": "yes"}, "the polar phase's last filled and first empty levels, in eV": {"HSE06": [0.01, -0.49]}}, "phases": {"polar orthorhombic (Pca2₁)": {"search": "PET-MAD relaxed 91 starts, of which 91 kept this phase, and r²SCAN+rVV10 refined 10.", "r²SCAN+rVV10": {"a_b_c_A": [5.273, 5.065, 5.103], "volume_per_cation_site_A3": 34.07, "by_element": {"Ca": {"coordination": 6.0, "bond_A": 2.301, "bader_charge_e": 1.58}, "Zr": {"coordination": 6.7, "bond_A": 2.143, "bader_charge_e": 2.69}, "O": {"coordination": 3.4, "bond_A": 2.144, "bader_charge_e": -1.35}}, "mean_anion_shifts_from_fluorite_A": {"tetragonal_along_a": 0.347, "polar_along_c": 0.275, "antipolar_along_c": 0.269}, "rms_shift_from_the_pure_phase_A": 0.08}, "r²SCAN": {"a_b_c_A": [5.288, 5.076, 5.116]}, "PBEsol": {"a_b_c_A": [5.259, 5.055, 5.091]}, "LDA": {"a_b_c_A": [5.214, 5.02, 5.051]}, "gap_eV": {"r²SCAN+rVV10": 3.89, "r²SCAN": 3.95, "PBEsol": 3.49, "LDA": 3.46, "HSE06": 5.02}, "lowest_sites_found": [{"what": "anion vacancy", "bonded_sites": ["Ca", "Zr", "Zr"], "nearest_dopant_A": 2.0}]}, "monoclinic (P2₁/c)": {"search": "PET-MAD relaxed 91 starts, of which 91 kept this phase, and r²SCAN+rVV10 refined 10.", "r²SCAN+rVV10": {"a_b_c_A": [5.31, 5.143, 5.229], "angles_deg": [90.0, 90.0, 99.3], "volume_per_cation_site_A3": 35.24, "by_element": {"Ca": {"coordination": 5.9, "bond_A": 2.273, "bader_charge_e": 1.57}, "Zr": {"coordination": 6.6, "bond_A": 2.139, "bader_charge_e": 2.68}, "O": {"coordination": 3.4, "bond_A": 2.142, "bader_charge_e": -1.34}}}, "r²SCAN": {"a_b_c_A": [5.341, 5.165, 5.227], "angles_deg": [90.0, 90.0, 99.5]}, "PBEsol": {"a_b_c_A": [5.307, 5.14, 5.213], "angles_deg": [90.0, 90.0, 99.7]}, "LDA": {"a_b_c_A": [5.254, 5.098, 5.182], "angles_deg": [90.0, 90.0, 99.6]}, "gap_eV": {"r²SCAN+rVV10": 4.08, "r²SCAN": 4.15, "PBEsol": 3.63, "LDA": 3.6, "HSE06": 5.19}, "last_filled_and_first_empty_levels'_shifts_from_the_polar_phase_eV": {"HSE06": [0.0, 0.17]}, "lowest_sites_found": [{"what": "anion vacancy", "bonded_sites": ["Ca", "Zr", "Zr"], "nearest_dopant_A": 2.1}]}, "antipolar orthorhombic (Pbca)": {"search": "PET-MAD relaxed 91 starts, of which 91 kept this phase, and r²SCAN+rVV10 refined 6.", "r²SCAN+rVV10": {"a_b_c_A": [5.265, 5.036, 5.105], "volume_per_cation_site_A3": 33.84, "by_element": {"Ca": {"coordination": 6.0, "bond_A": 2.306, "bader_charge_e": 1.58}, "Zr": {"coordination": 6.7, "bond_A": 2.146, "bader_charge_e": 2.69}, "O": {"coordination": 3.4, "bond_A": 2.146, "bader_charge_e": -1.35}}}, "r²SCAN": {"a_b_c_A": [5.274, 5.05, 5.12]}, "PBEsol": {"a_b_c_A": [5.252, 5.026, 5.093]}, "LDA": {"a_b_c_A": [5.214, 4.99, 5.052]}, "gap_eV": {"r²SCAN+rVV10": 4.07, "r²SCAN": 4.14, "PBEsol": 3.64, "LDA": 3.59, "HSE06": 5.2}, "last_filled_and_first_empty_levels'_shifts_from_the_polar_phase_eV": {"HSE06": [-0.11, 0.07]}, "lowest_sites_found": [{"what": "anion vacancy", "bonded_sites": ["Ca", "Zr", "Zr"], "nearest_dopant_A": 2.0}]}, "tetragonal (P4₂/nmc)": {"search": "PET-MAD relaxed 91 starts, of which 91 kept this phase, and r²SCAN+rVV10 refined 10.", "r²SCAN+rVV10": {"a_b_c_A": [5.19, 5.091, 5.091], "volume_per_cation_site_A3": 33.62, "by_element": {"Ca": {"coordination": 6.7, "bond_A": 2.318, "bader_charge_e": 1.58}, "Zr": {"coordination": 6.7, "bond_A": 2.155, "bader_charge_e": 2.69}, "O": {"coordination": 3.4, "bond_A": 2.158, "bader_charge_e": -1.35}}, "rms_shift_from_the_pure_phase_A": 0.1, "share_of_Hf_and_Zr_with_eight_bonds_of_those_that_vacancies_allow": 1}, "r²SCAN": {"a_b_c_A": [5.215, 5.102, 5.102]}, "PBEsol": {"a_b_c_A": [5.169, 5.078, 5.078]}, "LDA": {"a_b_c_A": [5.104, 5.039, 5.039]}, "gap_eV": {"r²SCAN+rVV10": 4.37, "r²SCAN": 4.4, "PBEsol": 3.89, "LDA": 3.83, "HSE06": 5.51}, "last_filled_and_first_empty_levels'_shifts_from_the_polar_phase_eV": {"HSE06": [-0.08, 0.41]}, "lowest_sites_found": [{"what": "anion vacancy", "bonded_sites": ["Ca", "Zr", "Zr", "Zr"], "nearest_dopant_A": 2.1}]}, "non-polar orthorhombic (Pbcn)": {"search": "PET-MAD relaxed 171 starts, of which 63 kept this phase, and r²SCAN+rVV10 refined 6.", "not_found": "In r²SCAN+rVV10 it relaxed to a structure nearer to the tetragonal phase. It ended 0.12 Å rms from the pure tetragonal phase, with 0 atoms over 0.7 Å from its sites, and 7% of the way to the polar phase. That end lies at +18.5 meV per formula unit from the polar phase."}}, "r²SCAN+rVV10_structure_of_the_polar_phase": {"cell_A": [[10.546, 0.0, 0.0], [0.0, 10.13, 0.0], [0.0, 0.0, 10.205]], "fractional_positions": {"Ca": "0.0121 0.0086 0.0062", "Zr": "0.0169 0.0091 0.4980; 0.9861 0.2411 0.2476; 0.9865 0.2408 0.7508; 0.0151 0.5125 0.0024; 0.0176 0.5045 0.4964; 0.9860 0.7417 0.2532; 0.9913 0.7334 0.7329; 0.2337 0.0099 0.2504; 0.2326 0.0092 0.7517; 0.2626 0.2395 0.9983; 0.2659 0.2403 0.4998; 0.2355 0.5095 0.2485; 0.2353 0.5062 0.7518; 0.2663 0.7448 0.9991; 0.2688 0.7437 0.5001; 0.5164 0.0106 0.9991; 0.5172 0.0102 0.4990; 0.4836 0.2420 0.2495; 0.4847 0.2406 0.7487; 0.5104 0.5047 0.0013; 0.5161 0.5080 0.5019; 0.4834 0.7423 0.2513; 0.4850 0.7426 0.7497; 0.7374 0.0133 0.2458; 0.7374 0.0113 0.7467; 0.7662 0.2425 0.9994; 0.7674 0.2417 0.4997; 0.7352 0.5057 0.2536; 0.7356 0.5084 0.7541; 0.7476 0.7382 0.0114; 0.7640 0.7430 0.5016", "O": "0.1370 0.1495 0.1302; 0.1169 0.1456 0.3766; 0.1343 0.1420 0.6234; 0.1244 0.1554 0.8703; 0.0662 0.4139 0.1797; 0.1846 0.4086 0.4280; 0.0686 0.4095 0.6773; 0.1845 0.4148 0.9335; 0.1339 0.6482 0.1243; 0.1175 0.6434 0.3754; 0.1363 0.6425 0.6226; 0.1105 0.6452 0.8728; 0.0727 0.9074 0.2008; 0.1878 0.9128 0.4380; 0.0644 0.9098 0.6823; 0.1809 0.9001 0.9206; 0.3855 0.1060 0.1240; 0.3676 0.1070 0.3755; 0.3856 0.1065 0.6248; 0.3679 0.1036 0.8753; 0.3185 0.3427 0.1796; 0.4347 0.3406 0.4315; 0.3177 0.3408 0.6799; 0.4327 0.3395 0.9276; 0.3841 0.6065 0.1268; 0.3666 0.6068 0.3759; 0.3858 0.6062 0.6263; 0.3632 0.6081 0.8758; 0.3216 0.8435 0.1776; 0.4352 0.8423 0.4280; 0.3190 0.8409 0.6794; 0.4386 0.8413 0.9294; 0.6320 0.1451 0.1238; 0.6180 0.1437 0.3732; 0.6346 0.1454 0.6236; 0.6153 0.1432 0.8744; 0.5670 0.4082 0.1801; 0.6834 0.4090 0.4307; 0.5691 0.4109 0.6830; 0.6846 0.4146 0.9324; 0.6298 0.6402 0.1316; 0.6151 0.6447 0.3794; 0.6372 0.6437 0.6300; 0.6100 0.6420 0.8797; 0.5765 0.9030 0.1718; 0.6856 0.9090 0.4255; 0.5702 0.9087 0.6766; 0.6980 0.9102 0.9264; 0.8760 0.1173 0.1298; 0.8683 0.1051 0.3759; 0.8856 0.1077 0.6234; 0.8618 0.1157 0.8699; 0.8190 0.3467 0.1774; 0.9330 0.3409 0.4268; 0.8167 0.3435 0.6773; 0.9295 0.3534 0.9227; 0.8800 0.6088 0.1253; 0.8647 0.6075 0.3765; 0.8856 0.6018 0.6244; 0.8662 0.6429 0.8775; 0.8296 0.8504 0.1625; 0.9345 0.8373 0.4346; 0.8224 0.8419 0.6820"}}, "run_times": ["one phase's search with PET-MAD, and its r²SCAN+rVV10 relaxations in our DFT code, 10 runs (95 atoms): 512 to 3,017 s each on 4 vCPUs (AMD EPYC).", "tighter r²SCAN+rVV10 relaxations of the phases in our DFT code, 4 runs (95 atoms): 75 to 150 s each on 8 vCPUs (Intel Xeon).", "r²SCAN+rVV10 single points in our DFT code, with a search for lower electronic states and Bader charges (95 atoms): 652 s on 16 vCPUs (AMD EPYC).", "the phases, bands and saddle relaxed again in r²SCAN, in our DFT code, with steps from PET-MAD (95 atoms): 1,278 s on 8 vCPUs (AMD EPYC).", "tighter r²SCAN relaxations of the phases in our DFT code (95 atoms): 367 s on 8 vCPUs (AMD EPYC).", "r²SCAN single points in our DFT code, with a search for lower electronic states (95 atoms): 280 s on 16 vCPUs (AMD EPYC).", "the phases, bands and saddle relaxed again in PBEsol, in our DFT code, with steps from PET-MAD (95 atoms): 897 s on 8 vCPUs (AMD EPYC).", "tighter PBEsol relaxations of the phases in our DFT code (95 atoms): 165 s on 8 vCPUs (Intel Xeon).", "PBEsol single points in our DFT code, with a search for lower electronic states (95 atoms): 62 s on 16 vCPUs (AMD EPYC).", "the phases, bands and saddle relaxed again in LDA, in our DFT code, with steps from PET-MAD (95 atoms): 1,069 s on 8 vCPUs (AMD EPYC).", "tighter LDA relaxations of the phases in our DFT code (95 atoms): 144 s on 8 vCPUs (Intel Xeon).", "LDA single points in our DFT code, with a search for lower electronic states (95 atoms): 82 s on 16 vCPUs (AMD EPYC).", "HSE06 single points in our DFT code, with a search for lower electronic states (95 atoms): 58 s on one H200."]}